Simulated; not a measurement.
{"formula": "HfTi5Zn4", "space_group": "P4/mmm", "property": "orbital make-up of the electronic states", "method": {"name": "r²SCAN, with Löwdin's projections of the states", "program": "our DFT code", "known_error": "In our tests on 61 crystals, our DFT code and VASP agreed within 0.05 eV on a centre and 1 point on a share nine times in ten, but another choice of orbitals often changes a share by 10 to 60% of itself, and typically moves a centre by 0.1 eV, or by 0.3 for an early metal's d and 0.7 for a metal's p."}, "notes": ["Our DFT code projects the states on free atoms' orbitals, made orthogonal by Löwdin's method, and our own script averages over energy, so counts and shares are approximate.", "A shell's centre is the mean energy of the middle 80% of its filled states, over all its element's atoms, and its marks are the means around their 10% and 90% points. Its count includes its share of the bonds, so a formally empty shell has one too.", "In our tests against measurement (in arXiv:1505.05245 and arXiv:2007.11150), r²SCAN put the d states of Zn and Cd 1.6 to 3.2 eV too high.", "Energies are from the Fermi level, and states are counted down to −17 eV. A shell may have gaps between its marks, so its centre is a mean and needn't be a level. Weight in a distant band can pull a mark far out, and the centre too.", "Densities of states are of both spins, and are converged to about 5%, except beside narrow peaks and in dips. Those at the Fermi level are averaged over about 0.1 eV, so beside a steep edge they take in its tail.", "The rest of the states lies in shells that aren't named, such as most elements' outer s, or in no orbital, as between the atoms. Most metals' empty p shells aren't projected on, so their neighbours' counts and shares take in part of that weight.", "These states are calculated without spin–orbit coupling, which would split Hf 5d."], "structure": {"cell": {"a": 3.104, "c": 16.79}, "sites": [["Hf", "1a", 0, 0, 0], ["Ti", "1d", 0.5, 0.5, 0.5], ["Ti", "2h", 0.5, 0.5, 0.1207], ["Ti", "2h", 0.5, 0.5, 0.3122], ["Zn", "2g", 0, 0, 0.2173], ["Zn", "2g", 0, 0, 0.4064]], "relaxed_in": "r²SCAN", "starting_structure": "a calculated one from the Alexandria database"}, "values": {"filled_shells": {"Hf 5d": {"electrons_per_atom": 3.2, "centre_eV": -1.52, "lower_mark_eV": -3.1, "upper_mark_eV": -0.5}, "Ti 3d": {"electrons_per_atom": 3.1, "centre_eV": -1.35, "lower_mark_eV": -4.1, "upper_mark_eV": -0.3}, "Zn 3d": {"electrons_per_atom": 9.9, "centre_eV": -7.33, "lower_mark_eV": -7.6, "upper_mark_eV": -7.1}}, "states_at_the_fermi_level_per_eV_per_atom": 0.57, "mean_states_per_eV_per_atom_in_ranges_from_the_fermi_level": {"−1.5 to 0 eV": 0.94, "−0.3 to 0 eV": 0.67, "0 to 0.3 eV": 0.73, "0 to 1.5 eV": 1.09}, "shares_at_the_fermi_level_percent": {"Ti 3d": 74, "Hf 5d": 9, "Zn 3d": 1, "the rest": 16}, "states_at_the_fermi_level_per_eV_per_atom_of_its_element": {"Hf 5d": 0.53, "Ti 3d": 0.84, "Zn 3d": 0.009}}, "ground_state": {"method": "r²SCAN", "program": "our DFT code", "energy_above_hull_meV_per_atom": 47, "magnetic_order": "none"}, "notes_on_the_results": {"notes": ["Within 1.5 eV of the Fermi level the density of states, per eV and atom and averaged over about 0.1 eV, is highest (1.57) at +1.20 eV. Within 1.5 eV of the Fermi level it is lowest (0.54) at −0.05 eV."]}, "run_times": {"this_property": ["Our DFT code, r²SCAN single point with density of states (10 atoms, 363 k-points, 1,764-point k-mesh for the density of states): 15 s on 16 vCPUs (AMD EPYC)."]}}